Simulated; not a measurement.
{"material": "amorphous Zr₄₄Hf₂₅Ti₂₅Ta₆ oxide", "nominal_atomic_percent": {"Hf": 8.25, "O": 67.0, "Ta": 1.98, "Ti": 8.25, "Zr": 14.52}, "how_its_cells_were_made": "The learned potential PET-MAD-S 1.6 cooled 6 melts of about 98 atoms (starting temperature 4100 to 4500 K) at 91 to 290 K/ps, with its pressure corrected to DFT's, to 45% of their starting temperature, and then to 300 K in a few ps. VASP, in r²SCAN+rVV10 without spin, then relaxed each glass's atoms and volume at 0 K. Springs kept the hot anions from pairing. So fast a quench leaves more disorder than a real glass has, and the composition may really crystallise or unmix.", "cell": "Number 6 of 6. One cell's values scatter about the glass's.", "atoms_in_the_cell": {"Hf": 8, "O": 65, "Ta": 2, "Ti": 8, "Zr": 14}, "structure": {"method": "A learned potential's quench, last relaxed in r²SCAN+rVV10 by our DFT code.", "cubic_cell_side_angstrom": 10.566, "positions_angstrom": {"Hf": [[5.85, 0.56, 10.4], [1.05, 10.41, 2.08], [6.68, 3.01, 7.44], [10.46, 2.24, 5.11], [9.99, 7.55, 9.89], [4.98, 4.7, 5.13], [7.34, 5.63, 1.89], [8.98, 0.69, 9.61]], "O": [[5.74, 9.56, 4.33], [10.32, 0.97, 3.36], [5.23, 9.21, 7.44], [1.32, 6.29, 3.69], [2.67, 1.04, 2.78], [3.58, 6.07, 0.4], [1.92, 9.47, 3.77], [5.19, 6.71, 5.57], [6.74, 7.59, 2.37], [7.95, 0.61, 0.94], [7.11, 1.5, 3.53], [8.2, 6.81, 5.44], [0.92, 6.4, 0.28], [1.25, 8.19, 9.17], [1.51, 5.81, 7.92], [4.16, 8.28, 2.4], [1.45, 3.1, 4.26], [7.55, 9.17, 6.15], [1.84, 0.99, 9.45], [4.8, 3.8, 6.88], [8.98, 7.12, 1.1], [2.8, 3.4, 1.37], [6.42, 4.3, 9.03], [5.48, 4.68, 1.76], [0.63, 1.52, 1.02], [4.18, 10.49, 9.53], [2.95, 5.03, 5.74], [0.08, 4.08, 1.82], [5.64, 1.64, 8.56], [4.46, 3.19, 3.77], [2.46, 10.02, 7.55], [10.22, 9.01, 2.57], [5.63, 2.53, 0.37], [8.51, 7.7, 8.56], [5.15, 0.63, 1.92], [0.85, 0.38, 5.74], [3.67, 10.49, 5.35], [7.33, 10.32, 8.93], [6.31, 7.02, 7.93], [8.09, 9.39, 3.7], [10.3, 0.12, 8.26], [10.25, 4.99, 5.75], [9.17, 5.48, 9.61], [9.12, 3.27, 4.09], [0.37, 8.26, 5.64], [3.7, 8.02, 9.43], [6.3, 9.13, 0.39], [6.89, 3.8, 5.5], [0.3, 2.66, 7.09], [6.03, 1.26, 6.16], [8.19, 4.71, 7.38], [2.27, 9.55, 0.78], [2.85, 2.0, 7.16], [2.83, 7.77, 6.13], [8.39, 2.15, 8.1], [6.45, 6.25, 0.02], [8.9, 0.71, 5.47], [8.97, 5.73, 3.23], [3.48, 3.22, 9.48], [1.08, 3.7, 9.34], [9.34, 2.61, 10.31], [3.9, 5.64, 8.54], [6.59, 5.52, 3.86], [7.77, 3.61, 1.8], [9.58, 9.42, 0.02]], "Ta": [[7.11, 0.32, 4.94], [8.46, 4.97, 5.04]], "Ti": [[7.5, 5.86, 8.8], [1.93, 2.6, 10.46], [2.32, 6.57, 9.56], [2.5, 9.67, 9.57], [2.75, 2.8, 3.08], [7.12, 8.82, 7.84], [1.16, 0.97, 7.61], [2.18, 9.47, 5.65]], "Zr": [[8.15, 9.09, 1.59], [5.97, 2.66, 2.3], [4.06, 10.05, 3.25], [2.81, 4.03, 7.63], [6.68, 7.65, 4.47], [9.69, 3.7, 8.64], [4.96, 7.64, 0.75], [4.84, 4.45, 10.37], [0.14, 6.01, 2.17], [4.36, 0.6, 7.37], [9.5, 2.52, 1.95], [9.98, 9.63, 4.55], [4.37, 7.36, 7.4], [1.26, 6.33, 5.67]]}}, "density": {"method": "The volume that VASP's r²SCAN+rVV10 gave after the learned potential's quench.", "known_error": "It was 4% from the measured density (root mean square) in 45 oxide glasses and dense films.", "g_per_cm3": 6.32}, "thermal_conductivity": {"method": "Calculated by the harmonic theory of Allen and Feldman, in r²SCAN+rVV10 without spin, by our plane-wave PAW DFT code. That relaxed the cell's atoms again at its volume, to 0.003 eV/Å, and found its force constants by perturbation theory, at 500 eV and Γ. They were interpolated to 4×4×4 wavevectors, with the long-ranged forces of the Born charges. A mode's diffusivity sums its couplings to the others by the heat flux, and we gave that sum's delta function a Gaussian's standard deviation of 1.2 meV, which is four spacings of the lower half of the modes. The modes have Bose–Einstein statistics, and the structure is frozen at every temperature. Anharmonicity, the long free paths of sound waves, any electrons' heat and a film's interfaces are left out.", "known_error": "It usually reads low, and it failed its check on films. For about 55 bulk oxide glasses at room temperature, it gave a median 0.8 of the measured value, and 0.65 to 1.1 for eight in ten. About a quarter of those were measured as diffusivities, which we multiplied by our own heat capacities. For 19 oxide and nitride films the median was 0.8 too, but that range was 0.5 to 1.6, and it predicted the changes between one laboratory's films no better than assuming none. In–Zn and In–Ga–Zn oxides read 0.45 to 0.75, and no oxide of Hf or Zr could be checked. Other temperatures are nearly unchecked, and the cold values can be much lower still, as Si₃N₄'s was at 100 K.", "at_300_k_w_per_m_k": 0.923, "along_x_y_and_z_at_300_k_w_per_m_k": [0.93, 0.938, 0.903], "by_temperature_w_per_m_k": {"100 K": 0.424, "150 K": 0.611, "200 K": 0.75, "250 K": 0.851, "300 K": 0.923, "400 K": 1.01, "500 K": 1.06, "600 K": 1.1}}, "dielectric_response": {"method": "Perturbation theory in r²SCAN+rVV10 by our DFT code, on a shifted 2×2×2 mesh, with the ions' part from the harmonic modes at Γ. One soft mode can dominate that part in a cell.", "known_error": "These weren't themselves checked against measurements. In 356 oxide cells both constants were a median 2% above those of a method in VASP, whose static constant erred by about 25% against measured oxides. That one was 1.6 to 1.8 times too high for five of nine films with much La or Zr, and only 0.4 to 0.6 of the four highest measured constants, those of Nb₂O₅, SrTa₂O₆, LaLuO₃ and a bismuth borate.", "electronic_dielectric_constant": 4.83, "static_dielectric_constant": 23.5, "mean_born_charges_e": {"Hf": 5.19, "O": -2.58, "Ta": 6.28, "Ti": 4.92, "Zr": 5.29}}, "notes_on_the_results": {"remarks": ["1 of the 6 melts showed Bragg peaks at first, and ended amorphous only when cooled again, faster."]}, "run_times": ["r²SCAN+rVV10 relaxation, perturbation theory with a field and Allen–Feldman sums in our DFT code (97 atoms): 640 s on 16 vCPUs (AMD EPYC)."]}